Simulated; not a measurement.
{"formula": "RbMg3CdSb3", "space_group": "Pmm2", "property": "refractive index and optical absorption", "method": {"name": "r²SCAN+rVV10 by independent particles, moved to HSE06's gap, without excitons, local fields, phonons or spin–orbit coupling", "program": "dft", "known_error": "In our tests on 54 crystals with direct gaps over 1.2 eV, it missed the refractive index measured below the gap by 3% on average, while Abbe numbers were about a quarter too high, and absorption near the edge was often only half the measured."}, "notes": ["If p, d or f levels of Sb form a band edge, spin–orbit coupling mixes them, which can brighten a weak or forbidden transition, though not one that parity forbids, and can shrink the spread between polarisations.", "The onsets share the error of HSE06's gap. In our tests on 150 semiconductors to which it gave 1 to 4 eV, HSE06 missed the measured gap by 0.3 eV on average, and was up to about 1 eV too narrow in ionic ones.", "The remaining notes are on the crystal's structure and ground state.", "Without spin–orbit coupling, a narrow gap in r²SCAN+rVV10 of a compound of Sb, Te, Hg or Tl can be too wide as well as too narrow.", "With spin–orbit coupling a gap in r²SCAN+rVV10 is usually too narrow, so it needn't be nearer the real one than the gap without."], "caution": "Some of these results are doubtful; see the notes after them.", "values": {"refractive_index_at_long_wavelengths": 3.07, "electronic_permittivity": 9.44, "refractive_index_at_589_nm": 3.88, "refractive_index_at_589_nm_by_polarisation": {"along a": 3.81, "along b": 3.67, "along c": 4.14}, "birefringence_at_long_wavelengths": 0.087, "birefringence_at_589_nm": 0.471, "abbe_number": null, "onset_of_direct_absorption_at_1_per_μm_eV": 1.57, "onset_above_band_gap_eV": 0.38, "onset_of_direct_absorption_at_10_per_μm_eV": 2.37, "direct_absorption_at_589_nm_per_μm": 3.4, "efficiency_of_an_ideal_solar_cell_0.5_μm_thick_by_direct_absorption_percent": 23.5}, "structure": {"cell": {"a": 4.671, "b": 4.698, "c": 11.192}, "sites": [["Rb", "1a", 0, 0, 0], ["Mg", "1b", 0, 0.5, 0.3343], ["Mg", "1c", 0.5, 0, 0.3339], ["Mg", "1c", 0.5, 0, 0.6615], ["Cd", "1b", 0, 0.5, 0.6626], ["Sb", "1a", 0, 0, 0.4947], ["Sb", "1d", 0.5, 0.5, 0.1953], ["Sb", "1d", 0.5, 0.5, 0.8058]], "relaxed_in": "r²SCAN+rVV10", "starting_structure": "a calculated one from the Open Quantum Materials Database"}, "ground_state": {"method": "r²SCAN+rVV10", "program": "dft", "energy_above_hull_meV_per_atom": 0, "magnetic_order": "none"}, "notes_on_the_results": {"notes": ["Every transition is moved up by 0.17 eV, which makes the least direct gap 1.23 eV, as in HSE06. The band gap in HSE06 is 1.19 eV, and without phonons nothing is absorbed between the two.", "The transition across r²SCAN+rVV10's least direct gap, at Γ, is weak: its Kane energy 2|p|²/m is 0.42 eV, as a mean over polarisations (0.00 along a, 0.00 along b and 1.3 along c). The first transition at that point whose mean Kane energy is 1 eV or more lies 0.87 eV higher.", "Direct absorption that is under 1 per μm, but can still matter in a thick piece, begins at the least direct gap of 1.23 eV.", "Some polarisation reaches 1 per μm at 1.47 eV, and at 1.84 eV all of them do, a spread of 0.36 eV. By axis, it is first reached at 1.50 eV along a, 1.84 eV along b and 1.47 eV along c.", "Up to 8 eV, the mean ε₂, smoothed by 0.1 eV, has a peak of 22 at 3.6 eV.", "Light of 589 nm lies above the direct gap, so the index there is the real part of a complex one, which we haven't tested and which can change fast with the wavelength. The mean index rises by 0.6182 from 656 to 486 nm, for an Abbe number of 4.7, which doesn't count, since the crystal absorbs at or near those wavelengths.", "Sunlight (AM1.5G) offers 40.4 mA/cm² above the band gap of 1.19 eV, of which a film 500 nm thick on a mirror, with no reflection at its front, absorbs 28.8. With only the radiative loss of a perfect absorber with that gap, a film's efficiency would be 23.5%.", "Spin–orbit coupling, which is left out, narrows the least direct gap by 0.19 eV, and may move the onsets by as much. The absorption at 589 nm could then be much stronger."]}, "run_times": {"this_property": ["HSE06 single point with band energies (8 atoms, 64 k-points, bands at 3 k-points): 34 s on 16 vCPUs (Intel Xeon).", "r²SCAN+rVV10 single point with independent-particle optics (8 atoms, 72 k-points, 96 bands, k·p interpolation between the k-points): 1.7 min on 4 vCPUs (Intel Xeon).", "r²SCAN+rVV10 single point with independent-particle optics (8 atoms, 72 k-points, 1 k-point for the optics, 14 empty bands): 69 s on 4 vCPUs (Intel Xeon).", "Together these used 20 vCPU-minutes."]}}